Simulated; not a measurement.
{"formula": "Ti2V2GeSi", "space_group": "P4mm", "property": "surface energy and work function", "of": {"face": "(1 0 1)", "terminations": ["V, with Ge at 0.73 Å beneath it as cut", "Ti, with Ti at 0.71 Å and V at 1.12 Å beneath it as cut"]}, "method": {"name": "r²SCAN on a slab", "program": "dft", "known_error": "In our r²SCAN tests, work functions were 0.2 eV too low on average and up to 0.7 (37 faces of 16 crystals), and five elements' mean surface energies within 21% of measurement; compounds' are untested."}, "notes": ["The surface stress is rough: in our test on one face of a metal, it went from 0.8 to 1.9 N/m with the mesh and the thickness.", "The cut breaks 14.4 Ti–V (3.04 to 3.14 Å), 10.8 Ti–Ge (2.61 to 2.64 Å), 7.2 Ti–Si (2.60 Å), 7.2 Ti–Ti (3.16 Å), 7.2 V–V (2.51 Å), 3.6 V–Ge (2.58 Å) and 3.6 V–Si (2.53 Å) bonds per nm², for the two new faces together.", "The slab's two sides differ, so its energy and stress are their means, and any pair of numbers is in the order of the terminations.", "The slab is bare and stoichiometric. A learned potential (PET-OMat) chose its cut and starting positions, from which r²SCAN relaxed it, with its middle held. A reconstruction may have been missed, and no other thickness was tried."], "structure": {"cell": {"a": 3.547, "c": 6.988}, "sites": [["Ti", "1a", 0, 0, 0], ["Ti", "1b", 0.5, 0.5, 0.2761], ["V", "2c", 0.5, 0, 0.6464], ["Ge", "1a", 0, 0, 0.3784], ["Si", "1b", 0.5, 0.5, 0.9041]], "relaxed_in": "r²SCAN", "starting_structure": "a calculated one from the Open Quantum Materials Database", "slab": {"atoms": 30, "thickness_A": 15.8, "surface_cell": {"a": 3.55, "b": 7.84, "gamma": 90.0}}}, "values": {"mean_surface_energy_J_per_m2": 2.77, "work_function_eV": [3.9, 3.7], "mean_tensile_surface_stress_averaged_over_directions_N_per_m": 1.5, "outer_atoms_move_out_from_slab_middle_A": [{"V": -0.17}, {"Ti": -0.23}]}, "ground_state": {"method": "r²SCAN", "program": "dft", "energy_above_hull_meV_per_atom": 0, "magnetic_order": "none"}, "notes_on_the_results": {"notes": ["Another cut of this face gives 2.84 J/m², as the mean of its two sides."]}, "run_times": {"this_property": ["The learned potential PET-OMat, first guess at the structure, which DFT may not use (6 atoms): 9 s on 4 vCPUs (AMD EPYC).", "The learned potential PET-OMat, screening and relaxations of candidate slabs, 3 runs (at most 112 atoms): from 33 s (1 face) to 3.3 min (12 faces) on 16 vCPUs (AMD EPYC), summing to 4.5 min.", "r²SCAN relaxation in a fixed cell, 4 runs (cell with vacuum): from 14 s (12 atoms, 121 k-points, 5 steps) to 6.7 min (60 atoms, 33 k-points, 6 steps) on 16 vCPUs (Intel Xeon), summing to 10 min.", "r²SCAN single point, 4 runs: from 37 s (6 atoms, 2,560 k-points) to 72 s (6 atoms, 2,352 k-points) on 4 vCPUs (Intel Xeon), summing to 3.4 min.", "r²SCAN single point, 4 runs: from 30 s (24 atoms, 128 k-points, cell with vacuum) to 6.6 min (60 atoms, 64 k-points, cell with vacuum) on 16 vCPUs, summing to 9.7 min.", "Together these used 6.8 vCPU-hours.", "These runs were for 4 cuts of its faces together."]}}